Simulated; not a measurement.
{"formula": "Ca6Mg2Rh", "space_group": "Fm-3m", "property": "optical response and colour of a metal", "method": {"name": "r²SCAN", "program": "dft", "known_error": "In our tests on 21 metals, its reflectance near 633 nm missed the measured one by 4 percentage points in the median, but by 19 to 28 in copper, TiN and AuAl₂, and in an earlier test by 38 in VN."}, "notes": ["The spectrum is that of independent particles, without local fields or spin–orbit coupling. The free electrons' damping isn't calculated, but taken as 0.1 eV. The transitions between bands are smeared by 0.1 eV, and their lifetimes, which would smooth peaks and dips, are left out.", "A reflectance is a flat surface's at normal incidence, and the colour is that of its mirror reflection in daylight. They and ε are means over polarisations. The film is free-standing and has that mean ε, and the sunlight is AM1.5G. The sphere is far smaller than the wavelength, and a value for a range is a mean over photon energy.", "The lowest plasmon is taken as the first energy at which ε₁ rises through zero with an ε₂ under 2, or under 5 if that zero is sharp. The strongest peak of energy loss can lie far higher. Over 8 eV ε₁ often grazes zero, so the plasmon can be many eV wide, and another zero could have counted. Its energy hasn't been tested against measurement."], "structure": {"cell": {"a": 10.806}, "sites": [["Ca", "24e", 0.2495, 0, 0], ["Mg", "8c", 0.25, 0.25, 0.25], ["Rh", "4a", 0, 0, 0]], "relaxed_in": "r²SCAN", "starting_structure": "a calculated one from the Alexandria database"}, "values": {"unscreened_plasma_energy_of_free_electrons_eV": 3.53, "lowest_plasmon_eV": 9.42, "interband_onset_eV": null, "reflectance_percent": {"450 nm": 55, "550 nm": 68, "633 nm": 74, "650 nm": 75}, "permittivity_at_633_nm": {"ε1": -8.8, "ε2": 5.2}, "interband_ε2": {"0.5 eV": 81, "0.75 eV": 52, "1 eV": 20, "1.25 eV": 14, "1.5 eV": 8.3, "2 eV": 4.8, "3 eV": 3.3, "5 eV": 2.7}, "plasmonic_quality_−ε1/ε2_at_633_nm": 1.7, "colour_CIELAB": {"L*": 86, "a*": 0, "b*": 11, "C*": 11}, "sunlight_absorbed_by_an_opaque_piece_percent": 27, "daylight_through_a_10_nm_film_percent": 58, "absorption_of_a_small_sphere_in_water_um2_per_um3": {"400 to 700 nm": 57, "700 to 1350 nm": 4.8}, "mean_interband_ε2_from_800_to_2500_nm": 31}, "ground_state": {"method": "r²SCAN", "program": "dft", "energy_above_hull_meV_per_atom": 72, "magnetic_order": "none"}, "notes_on_the_results": {"notes": ["With the transitions between bands, the lowest plasmon lies at 9.42 eV, where the mean ε₁ rises through zero and ε₂, with the free electrons' part, is 0.27.", "The mean ε₂ of the transitions between bands is already over 1 at 0.3 eV, the lowest energy that is looked at, so no onset is given. A clear window, in which it stays under 1 just above the plasmon, is looked for only where the plasmon lies under 5 eV.", "Between 0.5 and 5 eV, a small sphere of it in water absorbs with its most prominent peak at 2.76 eV, where its cross-section for each volume is 93 μm² per μm³ and ε is −3.2 + 3.1i. The sphere's plasmon needs ε₁ near −3.5 and a small ε₂."]}, "run_times": {"this_property": ["r²SCAN single point with independent-particle optics (9 atoms, 6×6×6 k-mesh, 170 bands, k·p interpolation between the k-points): 49 s on 4 vCPUs (AMD EPYC)."]}}